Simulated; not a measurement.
{"formula": "MoO2", "space_group": "P4_2/mnm", "property": "magnetic moments under pressure", "method": {"name": "r²SCAN+U (U = 2.7 eV on Mo), from cells of slightly less and more volume with the shape and atoms relaxed, at 0 K", "program": "dft", "known_error": "In our tests of r²SCAN on three strongly magnetic metals, the net moment's fall with pressure was within 12% of the measured one in two of them, but three times too small in YFe₂, and in 29 crystals whose d ln m/d ln V was 1 or more, another meta-GGA found no magnetic order in half, and typically differed by a factor of two in the rest."}, "notes": ["The remaining notes are on the crystal's structure and ground state.", "r²SCAN+U can choose the wrong magnetic order, or give one to a crystal that really has none."], "caution": "The crystal's structure or ground state is in some doubt; see the notes after the results.", "values": {"log_moment_slope_with_log_volume": 0.55, "hydrostatic_bulk_modulus_GPa": 242}, "structure": {"cell": {"a": 4.655, "c": 3.201}, "sites": [["Mo", "2a", 0, 0, 0], ["O", "4f", 0.3033, 0.3033, 0]], "relaxed_in": "r²SCAN+U (U = 2.7 eV on Mo)", "starting_structure": "a calculated one from the Materials Project"}, "ground_state": {"method": "r²SCAN+U", "program": "dft", "energy_above_hull_meV_per_atom": 0, "magnetic_order": "ferromagnetic"}, "notes_on_the_results": {"notes": ["With 2% less and more volume (steps of 0.02 in ln V), and the shape and atoms relaxed, in the same magnetic order, the pressure changes by +5.06 and −4.63 GPa, which is a bulk modulus of 242 GPa. Each 1% of volume changes a by 0.40% and c by 0.21%.", "The integral of the spin density's size, which is 0.77 μB per atom, changes by −1.04% when squeezed and by +1.15% when stretched, so d ln m/d ln V is 0.55. The net moment doesn't change.", "The remaining notes are on the crystal's structure and ground state.", "The crystal's relaxation moved far from the starting structure.", "The crystal's relaxation began in space group P2_1/c with 12 atoms in the primitive cell, and ended within 0.03 Å of the higher symmetry of space group P4_2/mnm.", "One compound that might be among its lowest competing phases, Mo₄O₁₁ (from the Materials Project, space group Pna2_1, with 60 atoms in its primitive cell), went uncalculated, so the energy above the hull may be too low.", "Learned potentials relaxed some other structures of this formula and put them higher, and DFT didn't calculate them, so one may still be lower.", "The crystal comes out as a metal with its U, which suits insulators: a U favours moments, and an order of charges or orbitals that would open a gap can be missed.", "A U works against bonds between atoms of Mo or W, and favours moments in their place: in our tests with r²SCAN, it removed the pairs of MoO₂'s measured structure, and took the real La₂Mo₂O₇ from 9 to 67 meV per atom above the hull. Here such atoms have moments and lie near enough to bond, so those moments, the structure and any gap may be false, and the crystal may seem more stable than it is."]}, "run_times": {"this_property": ["r²SCAN+U relaxation in a fixed cell, 6 runs (12 atoms, 672 k-points, spin-polarised): from 66 s to 2.4 min (both of those: 2 steps) on 16 vCPUs, summing to 10 min."]}}